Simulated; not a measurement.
{"formula": "HfCuGa5", "space_group": "P4/mmm", "property": "electric field gradients and quadrupole couplings", "method": {"name": "r²SCAN", "program": "dft", "known_error": "In our tests on 74 crystals, 83 quadrupole couplings of various elements lay typically 10% from the measured ones, and within 25% four times in five, though small ones can be far off."}, "notes": ["The gradients are for atoms at rest. Vzz is the tensor's principal value of largest size. A coupling is the size of eQVzz/h, for the isotope's tabulated quadrupole moment Q (Stone, IAEA, INDC(NDS)-0833, 2021). A site's number counts its element's sites in the structure's order.", "Spin–orbit coupling is left out, which can move the gradients at and beside Hf. In our tests it moved some heavy elements' by next to nothing, and Bi's in Bi₂Se₃ by over half."], "caution": "Some of these results are doubtful; see the notes after them.", "values": {"sites": {"Hf": {"Vzz_1e21_V_per_m2": -6.75, "asymmetry": 0.0, "isotope": "177Hf", "quadrupole_coupling_size_MHz": 550, "highest_NQR_line_MHz": 118}, "Cu": {"Vzz_1e21_V_per_m2": 1.37, "asymmetry": 0.0, "Vzz_axis": "along c", "isotope": "63Cu", "quadrupole_coupling_size_MHz": 7.29, "highest_NQR_line_MHz": 3.65}, "Ga1": {"Vzz_1e21_V_per_m2": 6.08, "asymmetry": 0.0, "isotope": "69Ga", "quadrupole_coupling_size_MHz": 25.1, "highest_NQR_line_MHz": 12.6}, "Ga2": {"Vzz_1e21_V_per_m2": 9.58, "asymmetry": 0.04, "isotope": "69Ga", "quadrupole_coupling_size_MHz": 39.6, "highest_NQR_line_MHz": 19.8}}}, "structure": {"cell": {"a": 4.195, "c": 6.582}, "sites": [["Hf", "1a", 0, 0, 0], ["Cu", "1b", 0, 0, 0.5], ["Ga", "1c", 0.5, 0.5, 0], ["Ga", "4i", 0, 0.5, 0.2968]], "relaxed_in": "r²SCAN", "starting_structure": "a calculated one from the Alexandria database"}, "ground_state": {"method": "r²SCAN", "program": "dft", "energy_above_hull_meV_per_atom": 84, "magnetic_order": "none"}, "notes_on_the_results": {"notes": ["At Cu, a coarser mesh of k-points changes the gradient by 5%.", "By Löwdin's projections, Cu's d orbitals hold 9.67 electrons, and dxy + dx²−y² − (dxz + dyz)/2 − dz² is 0.00, with z along the axis of Vzz. These counts move charge from anions to cations, so they compare only between sites with like neighbours, and to about 0.03 electron. A positive imbalance makes Vzz more positive, but uneven p orbitals, which aren't counted, often outweigh it.", "At Hf, Ga1 and Ga2, a coarser mesh of k-points may change the gradient by up to a quarter, or by 0.04 × 10²¹ V/m² where it is small."]}, "run_times": {"this_property": ["r²SCAN single point with electric field gradients (7 atoms, 3,528 k-points): 28 s on 16 vCPUs (Intel Xeon).", "r²SCAN single point with electric field gradients (7 atoms, 1,620 k-points): 40 s on 4 vCPUs (Intel Xeon).", "r²SCAN single point (7 atoms, 720 k-points): 37 s on 4 vCPUs (Intel Xeon).", "Together these used 13 vCPU-minutes."]}}